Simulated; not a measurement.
{"formula": "BaTiO3", "space_group": "Amm2", "property": "core-level shift in X-ray photoemission", "of": {"line": "Ti 2p", "reference": "titanium, in space group 194"}, "method": {"name": "r²SCAN without spin–orbit coupling, with a core electron taken out of one atom in a supercell of 80 atoms, and the valence electrons relaxed (ΔSCF). Our own script subtracts the reference crystal's result", "program": "VASP 6.6.1, with our DFT code and pydefect 0.10.1 for a charged supercell's images", "known_error": "In our tests on 16 lines of oxides with a gap, 11 shifts were 0.4 to 1.5 eV above the measured ones, by 1.1 on average, and the others, which were Ti's and those of the narrow-gap Bi₂O₂Se, were up to 0.8 below them."}, "notes": ["The hole leaves the supercell charged. The screening part includes a correction of +0.39 eV for its periodic images, with the electrons' permittivity of 4.9 to 5.6 that our DFT code gives in r²SCAN.", "Counted from the valence band's top, as the known error's measurements of such crystals are too, a shift tells as much of that top as of the atom's charge. Counted from the Fermi level, as most spectra are, the line would lie higher by up to that top's real distance from the conduction band. The top is r²SCAN's, whose error differs between kinds of state, so a small shift between two crystals with unlike tops may be the functional's.", "A positive shift is a higher binding energy than the reference's. The initial-state part is from the level's depth in the ground state, and the screening part is positive where the hole is screened less well than in the reference. Satellites, vibrations and surfaces are left out.", "The level's depth is from the crystal's own cell, and the screening part from two runs of the supercell with the same settings, with the hole and without. There the hole's atom is a species of its own, and the others may have softer PAW files.", "The reference was calculated at its measured structure.", "The remaining notes are on the crystal's structure and ground state.", "The gap in r²SCAN is typically 20 to 30% too narrow, by our tests."], "structure": {"cell": {"a": 3.963, "b": 5.716, "c": 5.749}, "sites": [["Ba", "2a", 0, 0, 0], ["Ti", "2b", 0.5, 0, 0.4844], ["O", "2a", 0, 0, 0.5181], ["O", "4e", 0.5, 0.243, 0.2713]], "relaxed_in": "r²SCAN", "starting_structure": "a measured one from the Crystallography Open Database"}, "values": {"binding_energy_from_the_valence_band_top_eV": 455.34, "binding_energy_shift_eV": 1.54, "initial_state_part_eV": -0.23, "screening_part_eV": 1.78, "counted_from": "the valence band's top", "reference_counted_from": "the Fermi level"}, "ground_state": {"method": "r²SCAN", "program": "our DFT code", "energy_above_hull_meV_per_atom": 0, "magnetic_order": "none"}, "run_times": {"this_property": ["Our DFT code, r²SCAN DFPT permittivity and Born charges with their ground state (5 atoms, 250 k-points, further k-points of its own for the field's response): 21 s on 4 vCPUs (AMD EPYC).", "pydefect, image-charge correction: 1 s on 4 vCPUs (AMD EPYC).", "Its runs, timed or not, include those on its reference."]}}